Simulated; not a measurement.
{"formula": "V2AlC", "space_group": "P6_3/mmc", "property": "electron–phonon coupling and superconductivity", "method": {"name": "Harmonic phonons and their coupling to the electrons by linear response in r²SCAN, without spin–orbit coupling, and then the isotropic Eliashberg equations, with an assumed μ* of 0.13, the conventional value (arXiv:cond-mat/9604124), which we take at the phonons' root mean square energy", "program": "dft", "known_error": "In our tests on 39 superconductors it gave 0.3 to 5.5 times the measured transition temperature, and typically 1.3 times, on 20 its λ was typically 1.5 times the value inferred from experiment, and a few metals that hardly superconduct, or don't, got transitions of up to 12 K."}, "notes": ["The mesh of phonons stands for a supercell 12 Å wide. The electrons' smearing of 0.4 eV, with which the phonons were calculated, can hide a weak charge-density wave.", "In our test, V and two compounds of Ni got three to five times their measured transitions, and other crystals that are rich in V, Cr or Ni may too.", "A transition temperature of zero means that none was found down to 0.1 K.", "Our own script gets the gap at 0 K, which is Δ and not 2Δ, from the isotropic transition by Mitrović's fit, the coherence length from that gap, and the penetration depth from λ and the plasma energy, as means over directions for a crystal without defects."], "caution": "Some of these results are doubtful; see the notes after them.", "structure": {"cell": {"a": 2.885, "c": 13.116}, "sites": [["V", "4f", "1/3", "2/3", 0.5856], ["Al", "2c", "1/3", "2/3", 0.25], ["C", "2a", 0, 0, 0]], "relaxed_in": "r²SCAN", "starting_structure": "a calculated one from the Materials Project"}, "values": {"electron_phonon_coupling_lambda": 0.35, "lambda_by_the_element_that_moves": {"V": 0.22, "Al": 0.09, "C": 0.05}, "three_lowest_branches_share_of_lambda_percent": 18, "most_strongly_coupled_share_of_the_zone_that_gives_half_of_lambda_percent": 32, "superconducting_temperature_K": 0.2, "superconducting_temperature_at_other_mu_star_K": {"0.10": 0.64, "0.16": 0}, "superconducting_temperature_anisotropic_K": 0.21, "superconducting_temperature_by_mcmillans_formula_K": 0.23, "superconducting_temperature_by_allen_and_dynes_formula_K": 0.24, "superconducting_gap_meV": 0.031, "london_penetration_depth_nm": 56, "coherence_length_nm": 1700, "sommerfeld_coefficient_with_phonon_enhancement_mJ_per_K2_per_mol_of_formula_units": 8.6, "states_of_both_spins_at_fermi_level_per_eV_per_atom": 0.67, "plasma_energy_eV": 4.1, "root_mean_square_fermi_speed_1e6_m_per_s": 0.34, "coupling_weighted_logarithmic_mean_phonon_energy_meV": 33, "coupling_weighted_root_mean_square_phonon_energy_meV": 43, "lambda_times_mean_square_phonon_energy_meV2": 640, "phonon_energy_below_which_half_of_lambda_lies_meV": 32, "highest_phonon_energy_meV": 90}, "measured": ["The measured resistivity is 25 μΩ cm, at 300 K, on a polycrystal (quoted by Champagne et al., Journal of Physical Chemistry C, 2020).", "A measured resistivity includes scattering by defects, and in a magnet by spins.", "Measured: Sommerfeld coefficient 2.27 mJ/(K²·mol of atoms) (MAX phase, low-temperature heat capacity)."], "ground_state": {"method": "r²SCAN", "program": "dft", "energy_above_hull_meV_per_atom": 0, "magnetic_order": "none"}, "notes_on_the_results": {"notes": ["The density of states is averaged over much less than 0.1 eV, and a mean over that range differs from it.", "The anisotropic transition temperature is from equations that let the gap vary over the Fermi surface, and follow the density of states away from the Fermi level. At a quarter of that temperature, the middle 90% of the states at the Fermi level have gaps of 0.025 to 0.038 meV, a spread of 40% of their mean. With a transition under 1 K, that spread is unsure, and isn't among the values.", "With an eighth of the points on the mesh for the Fermi surface, λ comes out 7% lower, and the transition 0.2 K lower. That is usually mostly the coarser mesh's own error, and no error bar. The full mesh's density of states is within 3% of the converged one. The phonons' own mesh wasn't refined. The phonons were calculated directly at only some of the wavevectors that would double the primitive cell, so an instability there could be missed. They are only interpolated at q = (0, 0, 0.5) and q = (0.5, 0, 0.5) in the reciprocal axes of the cell that is given.", "The Fermi level lies on a narrow peak, where the density of states is 27% above its mean over about 0.2 eV either way. The smeared phonons don't feel that peak, and scattering would wash it out, so λ may be too high. Spin fluctuations are left out, and if they are strong here they would lower the transition, or remove it."]}, "run_times": {"this_property": ["r²SCAN single point, 2 runs (8 atoms): 4 s (128 k-points) and 11 s (1,156 k-points) on 4 vCPUs (AMD EPYC).", "r²SCAN relaxation (8 atoms, 507 k-points, 5 steps): 12 s on 4 vCPUs (AMD EPYC).", "r²SCAN relaxation (8 atoms, 1,156 k-points, 5 steps): 7 s on 16 vCPUs (AMD EPYC).", "r²SCAN DFPT electron–phonon coupling with its ground state, Boltzmann resistivity and Eliashberg equations (8 atoms, 432 k-points, 16-point q-mesh, 8,192-point fine k- and q-mesh): 23 min on 16 vCPUs (AMD EPYC).", "Together these used 6.2 vCPU-hours."]}}